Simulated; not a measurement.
{"formula": "TbP", "space_group": "Fm-3m", "property": "Seebeck coefficient against doping and temperature", "of": {"carriers": "holes"}, "method": {"name": "Boltzmann equation at a constant relaxation time, on HSE06's bands without spin–orbit coupling, as our own script fitted them to its levels and r²SCAN's", "program": "Our DFT code and BoltzTraP2 26.3.1", "known_error": "In our tests on five undoped semimetals at 300 K, it had the wrong sign in two, and missed the measured coefficients by 8 to 79 μV/K, while it gave another, Fe₂VAl, a false gap of about 1 eV. In later tests with our DFT code on ScAs and WSi₂, whose bands overlap by over 1 eV, it had the right signs, and missed their small coefficients by up to 7 μV/K. Our only test on a doped crystal whose bands overlap by over 0.1 eV in r²SCAN was Cu₃SbSe₄, which is really a semiconductor, and there it missed measured coefficients by up to 370 μV/K. Those tests were with spin–orbit coupling."}, "notes": ["BoltzTraP2 interpolated the bands from 456 k-points that symmetry leaves distinct, and misses further points near the edges by about 2 meV.", "Each mass is that of one parabolic band with as many holes and the same conductivity or Seebeck coefficient. Those are of the holes alone, and count the undoped crystal's own among them.", "While one sign of carrier conducts, the coefficient depends on how the relaxation time changes with energy, and not on its length. The second set of values has scattering in proportion to the density of states, which in doped crystals missed measurements by more, nearly always falling short, and sometimes had the wrong sign. Among undoped semimetals it had the measured sign in CoSi, NbP, NbAs, TaAs and ScAs, but on r²SCAN's bands not in Fe₂VAl.", "Doping only moves the Fermi level in the static crystal's bands, which is crude at 10²¹ per cm³. Phonon drag and polarons are left out, and whether the crystal can be so doped or so heated isn't calculated.", "The remaining notes are on the crystal's structure and ground state.", "Tb is calculated as trivalent, with its 4f electrons held in the core, so their moment and levels are left out. Its PAW file is pslibrary's, regenerated with an added f projector that was set by agreement with VASP."], "caution": "Some of these results are doubtful; see the notes after them.", "structure": {"cell": {"a": 5.698}, "sites": [["Tb", "4a", 0, 0, 0], ["P", "4b", 0.5, 0.5, 0.5]], "relaxed_in": "r²SCAN", "starting_structure": "a measured one from the Crystallography Open Database"}, "values": {"net_doping_per_cm3": [1e+18, 1e+19, 1e+20, 1e+21], "seebeck_coefficient_microvolt_per_K": {"300 K": [-5, -5, -4, 17], "600 K": [-9, -9, -6, 30], "900 K": [-12, -12, -6, 39]}, "seebeck_coefficient_with_scattering_by_density_of_states_microvolt_per_K": {"300 K": [-5, -5, -6, 6], "600 K": [-10, -10, -9, 9], "900 K": [-14, -14, -11, 7]}, "conductivity_over_relaxation_time_1e18_per_ohm_m_s": {"300 K": [67, 66, 65, 91], "600 K": [68, 68, 66, 91], "900 K": [71, 71, 70, 92]}, "undoped_seebeck_coefficient_microvolt_per_K": {"300 K": -5, "600 K": -10, "900 K": -12}, "undoped_seebeck_coefficient_with_scattering_by_density_of_states_microvolt_per_K": {"300 K": -5, "600 K": -10, "900 K": -14}, "undoped_conductivity_over_relaxation_time_1e18_per_ohm_m_s": {"300 K": 67, "600 K": 68, "900 K": 71}, "undoped_carriers_of_each_sign_per_cm3": {"300 K": 2.3e+20, "600 K": 2.4e+20, "900 K": 2.7e+20}, "fermi_level_below_the_valence_band_top_eV": {"300 K": [0.29, 0.3, 0.33, 0.64], "600 K": [0.29, 0.3, 0.33, 0.63], "900 K": [0.29, 0.3, 0.33, 0.62]}, "conductivity_mass_in_electron_masses": {"300 K": [0.23, 0.23, 0.24, 0.31], "600 K": [0.24, 0.24, 0.25, 0.32], "900 K": [0.25, 0.25, 0.26, 0.33]}, "seebeck_mass_in_electron_masses": {"300 K": [0.43, 0.43, 0.41, 0.6], "600 K": [0.45, 0.45, 0.46, 0.59], "900 K": [0.48, 0.48, 0.49, 0.6]}, "highest_power_factor_over_relaxation_time_1e10_W_per_m_K2_s": {"300 K": 2.7, "600 K": 8.1, "900 K": 14}, "doping_at_that_power_factor_per_cm3": {"300 K": 1e+21, "600 K": 1e+21, "900 K": 1e+21}, "seebeck_coefficient_at_that_power_factor_microvolt_per_K": {"300 K": 17, "600 K": 30, "900 K": 39}, "overlap_of_these_bands_eV": 0.59}, "ground_state": {"method": "r²SCAN", "program": "our DFT code", "energy_above_hull_meV_per_atom": 0, "magnetic_order_without_4f_moments": "none"}, "notes_on_the_results": {"notes": ["The bands are r²SCAN's, corrected by a fit to HSE06's own levels at 58 k-points. Near the edges the fit misses a point that is left out of it by about 1 meV, on average.", "The bands have an overlap of 0.59 eV, against an overlap of 0.69 eV in r²SCAN. A narrow gap or an overlap can change much with the method, and these results with it. The 4f electrons of Tb are held in the core. That leaves out their moments, which would scatter the carriers, and their levels, which may lie in the gap and trap them.", "Within 0.3 eV of their top, the valence bands have maxima at Γ (one valley, shared by 3 bands).", "These bands leave out spin–orbit coupling, which our DFT code can't give with the PAW files that we made to hold 4f in the core. It would change the coefficient wherever it splits or moves a band's edge, and may well split the holes', which several bands share. In VASP's r²SCAN, the bands have an overlap of 0.72 eV with it, and an overlap of 0.66 eV without.", "If the real crystal has a gap, even HSE06 may leave it too narrow or closed, since the structure was relaxed without one, which can move the bonds that set it.", "The undoped crystal's own electrons and holes change the coefficient by 10 μV/K or more up to 10²⁰ per cm³ at 300 K, up to 10²⁰ at 600 K and up to 10²¹ at 900 K, and the second set's often at heavier doping and lower temperature too. Those values, of which some even have their sign reversed, hang on the overlap, and on giving electrons and holes the same relaxation time.", "The undoped values hang on the overlap, and the coefficient above all on the assumption that electrons and holes have the same relaxation time.", "The highest power factor is sought among the dopings of 10¹⁷ to 10²¹ per cm³ that give the coefficient the carriers' own sign, and leave the Fermi level within 0.5 eV of the overlap. At 600 and 900 K it is still rising at one of those limits. At 300, 600 and 900 K its coefficient is under 100 μV/K in size, so the carriers' own conduction of heat would leave a poor thermoelectric."]}, "run_times": {"this_property": ["Our DFT code, r²SCAN single point with band energies, 6 runs (2 atoms, 10×10×10 k-mesh): from 6 s (bands at 35 k-points) to 8 s (bands at 243 k-points) on 4 vCPUs (Intel Xeon), summing to 41 s.", "Gaussian-process model of a hybrid's correction to the bands, 3 runs: 2 s each on 4 vCPUs (AMD EPYC), summing to 6 s.", "Our DFT code, HSE06 single point with band energies, 2 runs (2 atoms, 5×5×5 k-mesh, light settings): 29 s (bands at 20 k-points) and 80 s (bands at 28 k-points) on 16 vCPUs (Intel Xeon).", "BoltzTraP2, band interpolation and Boltzmann transport (2 atoms, 4 bands, 456 irreducible k-points): 32 s on 4 vCPUs (AMD EPYC).", "BoltzTraP2, band interpolation and search for valleys (2 atoms, 4 bands, 456 irreducible k-points): 43 s on 4 vCPUs (AMD EPYC).", "Together these used 37 vCPU-minutes."]}}